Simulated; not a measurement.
{"what": "The passage of one Cu atom through monolayer 1H-MoSe₂ with one Se vacancy in the upper face.", "series": ["Metals through monolayer 1H-MoSe₂ with one Se vacancy in the upper face (the metal changes)", "Cu through openings in monolayer 1H-MoSe₂ (the opening changes)", "Cu through sheets with one chalcogen vacancy in the upper face (the sheet changes)"], "method": "Plane-wave PAW DFT in our DFT code, with a smooth cutoff about 450 eV, Gaussian smearing of 0.01 eV, a dipole correction and a search for lower electronic states at each minimum and top. Structures, and every value that names no other method, are from r²SCAN+rVV10 on Γ alone, at its own lattice constant. The values of HSE06+rVV10, rev-vdW-DF2, RPBE are single points at those structures, and not their own minima or saddles. HSE06's rVV10 has our DFT code's own fitted damping. RPBE has no dispersion. Each value under energies includes the change that r²SCAN+rVV10 gave on a Γ-centred 3×3 k-mesh. The periodic cell is neutral, with one guest, and the sheet free-standing, with no substrate, metal film or field. Energies are static, with no zero-point or thermal terms, and with collinear spin and no spin–orbit coupling.", "search": "The learned potential PET-MAD-S 1.6 proposed the structures: it dropped the atom on up to ten spots of each face (or of one, where they're alike) and put it at 16 random places in the sheet, all within 2.5 Å of the defect's middle, and relaxed 14 ways through, of which 3 had their minima relaxed in DFT. The minima and tops given here were then relaxed in r²SCAN+rVV10, with every atom free and the cell fixed, the tops by a climbing elastic band. The atom was also dropped into the widest channel in r²SCAN+rVV10 itself. The path is the lowest over all those hops, which may be joined through copies by symmetry. Hops that looked far lower than the highest weren't climbed. No path was tried on which the atom stays behind in place of one of the sheet's, so a lower route may exist.", "lab_check": "The barriers are unchecked, as we found no measured one for a metal's passage through a known opening. Against related measurements, mostly on supported sheets or bulk crystals, r²SCAN+rVV10 missed two of our marks. Taking a top under the free atom's energy plus 0.3 eV as passable, it gave 4 of 5 reported outcomes (3 of them inferred with DFT's help), but not the only one that was blocked, Au at bilayer silica. For K on graphene it gave a binding 46% (0.46 eV) stronger, and a height just over 7% lower, than those on graphite, against marks of 25% and 7%. It met our marks on 6 bond lengths in graphene's holes (1.2% off on average; 4 are EXAFS fits of N-doped carbon powders) and on adatoms' sites and magnetism (5 of 6 right, but not Co's site).", "known_errors": "The search can miss a lower path or minimum. A second one, with other random starts and twice the effort, moved 5 of 58 random cases' barriers by over 0.1 eV: one down by 0.4 eV (53%), and four up by 8 to 14%. Another learned potential led DFT to a barrier over 0.1 eV lower in 2 of 27 (by 4 to 5%), and to such a deeper minimum in 1 of 28 (by 7% of its binding). Cells about twice as large moved 10 barriers by 0.05 eV on average (1.5% of their mean, but 45% of the smallest), and their binding energies by up to 7%, though the cases that depend most on the k-mesh weren't among them. In 4 cases VASP, on the same structures, differed by up to 0.02 eV in the barrier (at most 8%) and up to 0.13 eV in the binding energy (29% of that one).", "definitions": "A minimum counts if the guest has pulled none of the sheet's atoms from its place and lies within 3.3 Å of the defect's axis, or else only where no other was found. A landing is the lowest such one that an atom dropped from that side relaxed into, which can lie within the sheet, or at which the proposed paths stopped at over 2.2 Å from the middle on that side, if the way from there has the same top. A barrier is the path's top over that landing, so it leaves out the energy to get away again afterwards. The binding energy is the free atom's and the empty sheet's, less that of the deepest minimum that counts, which needn't lie on the path. A height is over the sheet's middle plane, as that lies about the atom. The solid metal is fcc Cu.", "empty_sheet": {"cell": "Mo27Se53", "unstrained_lattice_constant_A": 3.304, "faces_are_alike": false, "widest_straight_channel_radius_to_the_nuclei_A": 1.83, "cell_moment_muB": {"r²SCAN+rVV10": 0.0, "HSE06+rVV10": 0.0, "rev-vdW-DF2": 0.0, "RPBE": 0.0}, "highest_filled_and_lowest_empty_level_from_the_upper_vacuum_eV": {"r²SCAN+rVV10": [-5.6, -4.42], "HSE06+rVV10": [-5.84, -4.23]}, "about": "This is the lowest form that was found from starts near the plain cut. One whose atoms have hopped to other sites could be lower.", "largest_move_as_the_opening_relaxed_A": 0.16}, "free_atom_moment_muB": {"r²SCAN+rVV10": 1.0, "HSE06+rVV10": 1.0, "rev-vdW-DF2": 1.0, "RPBE": 1.0}, "energies": {"barrier_from_above_eV": {"r²SCAN+rVV10": 3.36, "HSE06+rVV10": 3.5, "rev-vdW-DF2": 3.48, "RPBE": 3.67}, "barrier_from_below_eV": {"r²SCAN+rVV10": 2.0, "HSE06+rVV10": 2.19, "rev-vdW-DF2": 1.96, "RPBE": 2.25}, "binding_energy_eV": {"r²SCAN+rVV10": 3.43, "HSE06+rVV10": 3.22, "rev-vdW-DF2": 3.0, "RPBE": 2.36}, "top_over_the_free_atom_eV": {"r²SCAN+rVV10": -0.07, "HSE06+rVV10": 0.28, "rev-vdW-DF2": 0.48, "RPBE": 1.31}, "deepest_minimum_over_the_solid_metal_eV": {"r²SCAN+rVV10": 0.71}, "top_over_the_solid_metal_eV": {"r²SCAN+rVV10": 4.06}, "deepest_minimum_over_an_adatom_on_the_perfect_sheet_eV": {"r²SCAN+rVV10": -1.81, "HSE06+rVV10": -1.95, "rev-vdW-DF2": -1.78, "RPBE": -1.68}, "top_over_an_adatom_on_the_perfect_sheet_eV": {"r²SCAN+rVV10": 1.55, "HSE06+rVV10": 1.54, "rev-vdW-DF2": 1.7, "RPBE": 1.98}}, "agreement": {"barrier_from_above": "The 4 functionals span 0.31 eV (9% of r²SCAN+rVV10's value), and agree on the sign.", "binding_energy": "The 4 functionals span 1.07 eV (31% of r²SCAN+rVV10's value), and agree on the sign.", "top_over_the_free_atom": "The 4 functionals span 1.38 eV, and differ in sign."}, "rates": {"about": "log₁₀ of the passages a second of an atom at the upper landing, by Arrhenius's law with an assumed, and not calculated, attempt frequency of 10¹³ per second. It leaves out getting away on the far side, and the atom's leaving by easier ways.", "at_100_C": {"r²SCAN+rVV10": -32.4, "HSE06+rVV10": -34.3, "rev-vdW-DF2": -34.0, "RPBE": -36.6, "spread_in_decades": 4.2}, "at_400_C": {"r²SCAN+rVV10": -12.2, "HSE06+rVV10": -13.2, "rev-vdW-DF2": -13.1, "RPBE": -14.5, "spread_in_decades": 2.3}}, "landing_from_above": {"height_A": 1.74, "nearest_neighbours_A": {"Mo": [2.58, 2.58, 2.59]}, "guest_hirshfeld_moment_muB": 0.11, "guest_bader_charge_e": 0.03, "largest_move_of_a_sheet_atom_A": 0.14, "cell_moment_muB": {"r²SCAN+rVV10": 1.0, "HSE06+rVV10": 1.0, "rev-vdW-DF2": 1.0, "RPBE": 1.0}, "highest_filled_and_lowest_empty_level_from_the_upper_vacuum_eV": {"r²SCAN+rVV10": [-4.87, -4.51], "HSE06+rVV10": [-5.24, -4.38]}}, "landing_from_below": {"height_A": -2.76, "nearest_neighbours_A": {"Se": [2.31, 2.31, 2.32], "Mo": [2.71]}, "guest_hirshfeld_moment_muB": 0.03, "guest_bader_charge_e": 0.44, "largest_move_of_a_sheet_atom_A": 0.19, "cell_moment_muB": {"r²SCAN+rVV10": 1.0, "HSE06+rVV10": 1.0, "rev-vdW-DF2": 1.0, "RPBE": 1.0}, "highest_filled_and_lowest_empty_level_from_the_upper_vacuum_eV": {"r²SCAN+rVV10": [-4.99, -4.34], "HSE06+rVV10": [-5.46, -4.12]}}, "top_of_the_path": {"height_A": -0.08, "nearest_neighbours_A": {"Mo": [2.27, 2.27, 2.33], "Se": [2.37, 2.58, 2.58, 2.6, 2.6]}, "guest_hirshfeld_moment_muB": 0.07, "guest_bader_charge_e": 0.08, "largest_move_of_a_sheet_atom_A": 0.51, "cell_moment_muB": {"r²SCAN+rVV10": 1.0, "HSE06+rVV10": 1.0, "rev-vdW-DF2": 1.0, "RPBE": 1.0}, "highest_filled_and_lowest_empty_level_from_the_upper_vacuum_eV": {"r²SCAN+rVV10": [-5.26, -4.56], "HSE06+rVV10": [-5.59, -4.46]}, "energy_of_bending_the_sheet_alone_eV": 2.54}, "path": {"about": "From above to below, in r²SCAN+rVV10, without the finer mesh. Energies count from the landing from above, and the images' include the smearing's entropy.", "steps": [{"minimum_eV": 0.0, "height_A": 1.74, "nearest_neighbours_A": {"Mo": [2.58, 2.58, 2.59]}}, {"hop": "climbed", "top_eV": 3.36, "images_height_A": [1.74, 1.67, 1.24, 0.61, -0.08, -0.83, -1.43, -2.21, -2.91], "images_eV": [0.0, 0.21, 0.96, 2.31, 3.36, 2.63, 2.12, 1.78, 1.7], "images_cell_moment_muB": [1.0, 1.0, 1.0, 1.0, 1.0, 1.0, 1.0, 1.0, 1.0]}, {"minimum_eV": 1.7, "height_A": -2.91, "nearest_neighbours_A": {"Se": [2.33, 2.33, 2.33]}}, {"hop": "climbed", "top_eV": 1.86, "images_height_A": [-2.91, -3.08, -3.15, -2.96, -2.76], "images_eV": [1.7, 1.79, 1.86, 1.64, 1.36], "images_cell_moment_muB": [1.0, 1.0, 1.0, 1.0, 1.0]}, {"minimum_eV": 1.36, "height_A": -2.76, "nearest_neighbours_A": {"Se": [2.31, 2.31, 2.32], "Mo": [2.71]}}], "crosses_this_far_from_the_axis_A": 1.7, "higher_paths_tops_eV": [3.49, 3.65]}, "structures": {"about": "Cartesian positions in Å, from r²SCAN+rVV10, of the guest and of 24 of the sheet's atoms about its way.", "cell": [[14.866, 8.583, 0.0], [-14.866, 8.583, 0.0], [0.0, 0.0, 17.0]], "empty": ["Mo 3.26 -1.88 -0.04", "Se 4.91 -2.83 1.65", "Se 4.95 -2.86 -1.65", "Mo 1.57 0.90 -0.10", "Se 3.19 0.00 1.62", "Se 3.29 0.02 -1.70", "Mo 4.93 0.95 0.00", "Mo -1.57 0.90 -0.10", "Se 0.00 0.00 -1.81", "Se -1.60 2.76 1.62", "Se -1.66 2.84 -1.70", "Mo 0.00 3.77 -0.04", "Se 1.60 2.76 1.62", "Se 1.66 2.84 -1.70", "Mo -1.64 -4.75 0.00", "Mo -3.26 -1.88 -0.04", "Se -1.59 -2.76 1.62", "Se -1.63 -2.86 -1.70", "Mo 1.64 -4.75 0.00", "Mo 0.00 -1.81 -0.10", "Se 1.59 -2.76 1.62", "Se 1.63 -2.86 -1.70", "Se -3.19 0.00 1.62", "Se -3.29 0.02 -1.70"], "landing_from_above": ["Cu 0.01 -0.07 1.66", "Mo 3.27 -1.90 -0.03", "Se 4.92 -2.85 1.66", "Se 4.96 -2.86 -1.65", "Mo 1.60 0.98 -0.08", "Se 3.20 0.01 1.63", "Se 3.30 0.01 -1.69", "Mo 4.93 0.95 0.01", "Mo -1.59 0.97 -0.07", "Se 0.00 -0.02 -1.74", "Se -1.60 2.82 1.64", "Se -1.66 2.87 -1.70", "Mo 0.00 3.79 -0.03", "Se 1.60 2.82 1.64", "Se 1.67 2.87 -1.71", "Mo -1.66 -4.76 -0.01", "Mo -3.27 -1.90 -0.03", "Se -1.61 -2.81 1.62", "Se -1.68 -2.89 -1.73", "Mo 1.65 -4.76 -0.01", "Mo 0.00 -1.95 -0.13", "Se 1.61 -2.81 1.62", "Se 1.68 -2.89 -1.73", "Se -3.20 0.00 1.63", "Se -3.29 0.01 -1.69"], "landing_from_below": ["Cu 0.00 -1.96 -2.91", "Mo 3.30 -1.87 -0.06", "Se 4.91 -2.83 1.66", "Se 5.00 -2.86 -1.65", "Mo 1.61 0.97 -0.14", "Se 3.18 0.02 1.59", "Se 3.33 0.03 -1.72", "Mo 4.94 0.96 0.00", "Mo -1.57 0.92 -0.11", "Se 0.01 0.10 -1.84", "Se -1.58 2.75 1.62", "Se -1.67 2.87 -1.69", "Mo 0.00 3.78 -0.03", "Se 1.60 2.77 1.63", "Se 1.68 2.90 -1.72", "Mo -1.65 -4.77 -0.03", "Mo -3.30 -1.88 -0.06", "Se -1.60 -2.77 1.56", "Se -1.77 -2.94 -1.79", "Mo 1.64 -4.77 -0.03", "Mo -0.05 -1.88 -0.20", "Se 1.56 -2.75 1.54", "Se 1.76 -2.93 -1.77", "Se -3.18 -0.01 1.61", "Se -3.31 0.03 -1.70"], "top_of_the_path": ["Cu 1.51 -0.87 -0.14", "Mo 3.52 -2.04 0.00", "Se 5.04 -2.91 1.75", "Se 5.08 -2.93 -1.69", "Mo 1.70 1.39 -0.15", "Se 3.23 0.06 1.57", "Se 3.38 0.01 -1.68", "Mo 4.98 0.98 0.00", "Mo -1.63 0.94 -0.08", "Se -0.02 0.01 -1.73", "Se -1.56 2.78 1.62", "Se -1.65 2.87 -1.69", "Mo 0.03 3.86 -0.04", "Se 1.64 2.99 1.69", "Se 1.68 3.11 -1.85", "Mo -1.74 -4.80 -0.03", "Mo -3.33 -1.95 -0.04", "Se -1.77 -2.92 1.69", "Se -1.85 -3.01 -1.85", "Mo 1.64 -4.80 0.00", "Mo -0.35 -2.17 -0.15", "Se 1.56 -2.83 1.57", "Se 1.68 -2.93 -1.68", "Se -3.19 -0.04 1.62", "Se -3.31 -0.01 -1.69"]}, "run_times": ["relaxation with r²SCAN+rVV10 in our DFT code (3 atoms): 7 s on 8 vCPUs (AMD EPYC).", "starting structures, relaxed by the learned potential PET-MAD-S 1.6 (80 atoms): 46 s on 4 vCPUs (AMD EPYC).", "r²SCAN+rVV10 relaxations in our DFT code, with searches for lower electronic states, 23 runs (80 to 81 atoms): 147 to 332 s each on 16 vCPUs (AMD EPYC).", "a search for resting places and paths, by the learned potential PET-MAD-S 1.6 (81 atoms): 1,198 s on 8 vCPUs (AMD EPYC).", "r²SCAN+rVV10 climbing elastic band in our DFT code, with a search for lower electronic states at its top, 6 runs (81 atoms): 710 to 2,209 s each on 16 vCPUs (AMD EPYC).", "single points in our DFT code, with searches for lower electronic states, by r²SCAN+rVV10, rev-vdW-DF2, RPBE, 5 runs (1 to 81 atoms): 31 to 814 s each on 16 vCPUs (AMD EPYC).", "HSE06+rVV10 single point in our DFT code, started from r²SCAN+rVV10's, with searches for lower electronic states, 4 runs (1 to 81 atoms): 22 to 70 s each on one H200.", "single points in our DFT code, with searches for lower electronic states, by r²SCAN+rVV10 (80 atoms): 469 s on 16 vCPUs (AMD EPYC).", "HSE06+rVV10 single point in our DFT code, started from r²SCAN+rVV10's, with searches for lower electronic states (80 atoms): 50 s on one H100.", "r²SCAN+rVV10 relaxation of the solid metal in our DFT code (1 atoms): 8 s on 8 vCPUs (AMD EPYC)."]}